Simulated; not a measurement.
{"formula": "Sr2Ag6InGa", "space_group": "C2/m", "property": "optical response and colour of a metal", "method": {"name": "r²SCAN", "program": "dft", "known_error": "In our tests on 21 metals, its reflectance near 633 nm missed the measured one by 4 percentage points in the median, but by 19 to 28 in copper, TiN and AuAl₂, and in an earlier test by 38 in VN."}, "notes": ["The spectrum is that of independent particles, without local fields or spin–orbit coupling. The free electrons' damping isn't calculated, but taken as 0.1 eV. The transitions between bands are smeared by 0.1 eV, and their lifetimes, which would smooth peaks and dips, are left out.", "A reflectance is a flat surface's at normal incidence, and the colour is that of its mirror reflection in daylight. They and ε are means over polarisations. The film is free-standing and has that mean ε, and the sunlight is AM1.5G. The sphere is far smaller than the wavelength, and a value for a range is a mean over photon energy.", "r²SCAN puts the filled d bands of Ag too high, so any transitions from them begin too low, in a true metal by some tenths of an eV.", "The lowest plasmon is taken as the first energy at which ε₁ rises through zero with an ε₂ under 2, or under 5 if that zero is sharp. The strongest peak of energy loss can lie far higher."], "structure": {"cell": {"a": 12.829, "b": 5.748, "c": 8.99, "beta": 131.83}, "sites": [["Sr", "4i", 0.2535, 0, 0.7971], ["Ag", "4i", 0.2517, 0, 0.4065], ["Ag", "8j", 0.0124, 0.2516, 0.2718], ["In", "2a", 0, 0, 0], ["Ga", "2d", 0, 0.5, 0.5]], "relaxed_in": "r²SCAN", "starting_structure": "a calculated one from the Alexandria database"}, "values": {"unscreened_plasma_energy_of_free_electrons_eV": 3.92, "least_unscreened_plasma_energy_over_polarisations_eV": 3.66, "polarisation_of_plasmon_and_onset": "in the direction in which the crystal conducts best", "lowest_plasmon_eV": 7.93, "interband_onset_eV": null, "reflectance_percent": {"450 nm": 67, "550 nm": 70, "633 nm": 69, "650 nm": 70}, "permittivity_at_633_nm": {"ε1": -10, "ε2": 12}, "interband_ε2": {"0.5 eV": 111, "0.75 eV": 71, "1 eV": 39, "1.25 eV": 26, "1.5 eV": 17, "2 eV": 12, "3 eV": 3.8, "5 eV": 3.6}, "plasmonic_quality_−ε1/ε2_at_633_nm": 0.87, "colour_CIELAB": {"L*": 87, "a*": -2, "b*": 2, "C*": 3}, "sunlight_absorbed_by_an_opaque_piece_percent": 28, "daylight_through_a_10_nm_film_percent": 35, "width_of_hyperbolic_range_eV": 0.0, "absorption_of_a_small_sphere_in_water_um2_per_um3": {"400 to 700 nm": 30, "700 to 1350 nm": 4.4}, "mean_interband_ε2_from_800_to_2500_nm": 48}, "ground_state": {"method": "r²SCAN", "program": "dft", "energy_above_hull_meV_per_atom": 103, "magnetic_order": "none"}, "notes_on_the_results": {"notes": ["The free electrons' plasma energy is 3.92 eV (4.3 at 4° from c, 3.7 nearly perpendicular to the bc plane and 3.7 along b). The plasmon is given for light polarised in the direction in which the crystal conducts best. With the transitions between bands, the lowest plasmon lies at 7.93 eV, where that polarisation's ε₁ rises through zero and ε₂, with the free electrons' part, is 1.5.", "For light polarised in the direction in which the crystal conducts best, the ε₂ of the transitions between bands is already over 1 at 0.3 eV, the lowest energy that is looked at, so no onset is given. A clear window, in which it stays under 1 just above the plasmon, is looked for only where the plasmon lies under 5 eV.", "At 633 nm, by axis, ε is −15 + 7.0i at 3° from c, −11 + 13i along b and −6.0 + 16i nearly perpendicular to the bc plane. Depending on the polarisation, the reflectance runs from 59 to 81%, a contrast of 22 points.", "Between 0.5 and 5 eV, a small sphere of it in water absorbs with its most prominent peak at 3.51 eV, where its cross-section for each volume is 107 μm² per μm³ and ε is −3.1 + 2.6i for the polarisation that absorbs most. The sphere's plasmon needs ε₁ near −3.5 and a small ε₂.", "From 7.73 eV to 8 eV, the highest that is looked at, ε₁ is negative for one polarisation and positive for another, and that is the widest of several such stretches. But to count as hyperbolic it has to be larger in size than ε₂ in both, and no such range is 0.05 eV wide. Within that stretch it comes nearest at 7.89 eV, where ε is −0.08 + 1.6i at 23° from a and 0.07 + 1.6i at 64° from c."]}, "run_times": {"this_property": ["r²SCAN single point with independent-particle optics (10 atoms, 256 k-points, 128-point k-mesh for the optics, 161 bands, k·p interpolation between the k-points): 33 s on 16 vCPUs (AMD EPYC)."]}}